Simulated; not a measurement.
{"what": "One Ar atom of 25 eV hits bare W(110), after adding 14.2 O per nm², along the normal, as an ion from a plasma would", "aimed_at": "point 1 of an evenly scattered sequence", "series": "Other records change one of the energy, the projectile, the angle, the aim and the surface.", "method": "Born–Oppenheimer dynamics on r²SCAN forces from plane-wave PAW DFT in VASP, at a cutoff of 400 eV, with the PAW files W_sv_GW, O_GW_new and Ar_GW, the Γ point, Gaussian smearing of 0.2 eV and no dipole correction. Our script moved the atoms by velocity Verlet, with a varying time step. The slab was relaxed in r²SCAN, to forces of 0.02 eV/Å, and starts at rest, with no thermal or zero-point motion. The Ar arrives as a neutral atom with 25 eV far from the surface, and stands for an ion that has been neutralised on its way in. The atoms at the slab's back are on weak springs, with friction and a mass of at least 16 daltons, so that they take up the shock as a deep solid would. Atoms over 5.4 Å to the side of the first contact have a weaker friction, which takes up what would have spread sideways, unless the projectile has touched them or they're off their sites. Spin-polarised states are tried as atoms come loose, but only for H and for those with two or more unpaired electrons when free, and not always for fast ones, which can be taken out from 1 Å beyond a bond's length. If a trial's state is lower, and the atom or group that gains the moment is loose, that gets the difference back as motion, having been pulled back by too high a state. Otherwise the difference is lost. Whatever comes clear of the slab is taken out of the cell, and its energy is corrected for the rest of its way by calculating it and the slab apart. The run ends 60 fs after the last atom had 1 eV or was on its way out, or at a limit of time or steps. It goes on for up to 510 fs after the hardest collision while a halogen, or a projectile heavier than He, is driven in and most of the energy is potential, since it may then rebound. If a bond has changed, an atom other than H is over 2 Å from its place, or the slab has gained or lost an atom, it's then relaxed with its back held, which is a sudden quench.", "surface": "The slab was cut from the bulk crystal, with 5 atomic layers. The lowest 2 are held at the bulk's places. The modified layer is the lowest of 25,425 structures that a search on learned potentials tried, of which r²SCAN+rVV10 in our DFT code relaxed and ranked the best. It needn't be the form that a plasma leaves. For this impact it was repeated sideways, to 2.17 times the area. The cell is W₁₃₀O₂₆, over 184 Å², and 10.1 Å thick. Here only 26 atoms count as its back, and the rest are free.", "known_errors": "This is one trajectory, and no yield or mean. The first collision changes smoothly with the aim and the energy, but what leaves and what damage stays can change wholly with a shift of a few tenths of an Å, as a real surface's vibrations would bring. The surface is undamaged, where one under a plasma is soon disordered. The electrons stay in their ground state, so an ion's neutralisation energy and any heating of the electrons are left out. Along the part of its path that lies no more than 1 Å outside the slab, Lindhard and Scharff's formula puts the projectile's loss to them at 1.0 eV (4% of its energy), which is only a rough guide for so slow an atom. The usual cells' sizes and frictions were tested with the learned potential NEP89 and a ZBL repulsion, on 780 impacts of Ar at 25 to 75 eV on 13 surfaces, against cells of about 800 to 1,500 atoms, which for the amorphous ones were wider but no deeper. The projectile's fate was the same in 97%, and the energy that it kept differed by a mean 0.4% of the impact's. Where either cell lost an atom off its top, both lost as many in about 70%. The counts of broken bonds differed by 28% of their mean. This sort of impact hasn't been checked against measurements.", "depths": "Depths count down from the host's top, which is the highest atom of its own elements in the slab at rest, outside any loose molecule, and are negative above that. Bonds are judged by distance.", "first_atoms_near_the_line_of_flight_in_r²SCAN": [{"atom": "O", "depth_Å": -1.19, "off_the_line_by_Å": 1.43, "bonded_to": "3 W", "its_shortest_bond_Å": 1.99, "Bader_charge_e": -1.05}, {"atom": "O", "depth_Å": -1.19, "off_the_line_by_Å": 1.75, "bonded_to": "3 W", "its_shortest_bond_Å": 1.99, "Bader_charge_e": -1.05}, {"atom": "O", "depth_Å": -1.19, "off_the_line_by_Å": 1.89, "bonded_to": "3 W", "its_shortest_bond_Å": 1.99, "Bader_charge_e": -1.05}, {"atom": "W", "depth_Å": 0.0, "off_the_line_by_Å": 1.16, "bonded_to": "10 W and 3 O", "its_shortest_bond_Å": 1.99, "Bader_charge_e": 1.02}], "outcome_in_r²SCAN": "The Ar is reflected, and keeps 4.76 eV (19.0% of its energy). Nothing else leaves within 657 fs. No bond is left broken or new.", "the_trajectory_in_r²SCAN": {"fs": 657, "steps": 276, "the_projectile's_greatest_depth_Å": -1.28, "its_closest_approaches_Å": {"O": 1.86, "W": 1.78}, "what_came_clear": [{"what": "Ar", "through": "the top", "clear_after_fs": 122, "kinetic_energy_far_away_eV": 4.76, "degrees_from_the_normal": 12, "turned_by_degrees": 168, "cost_of_the_rest_of_its_way_when_taken_out_eV": 0.02}], "greatest_kinetic_energy_of_one_of_the_slab's_atoms_eV": {"W": {"in_the_trajectory": 2.98, "from_a_head-on_collision_of_two_free_atoms": 14.66}, "O": {"in_the_trajectory": 3.28, "from_a_head-on_collision_of_two_free_atoms": 20.42}}, "where_the_energy_is_at_the_end_eV": {"the_motion_of_all_that_left": 4.76, "the_motion_of_all_that_stayed": 5.43, "potential_energy": 6.85, "taken_up_by_friction": 8.11, "lost_by_the_total's_error": -0.15}, "some_steps": {"columns": ["fs", "the projectile's depth, Å", "its kinetic energy, eV", "its nearest atom, Å", "the slab's kinetic energy, eV", "the potential energy, eV"], "rows": [[1.2, -4.21, 25.03, "O 3.34", 0.0, -0.03], [7.1, -3.56, 24.86, "O 2.77", 0.0, 0.12], [13.0, -2.92, 23.55, "O 2.26", 0.02, 1.38], [19.1, -2.3, 18.59, "O 1.91", 0.56, 5.79], [27.2, -1.65, 8.9, "O 1.96", 3.22, 12.76], [33.8, -1.34, 1.75, "W 1.79", 3.08, 20.16], [46.5, -1.43, 2.95, "O 1.93", 8.87, 13.13], [62.6, -2.0, 3.71, "O 2.28", 5.73, 15.57], [76.6, -2.61, 4.52, "O 2.81", 6.76, 13.65], [90.2, -3.24, 4.68, "O 3.01", 5.37, 14.82], [103.7, -3.87, 4.76, "O 3.05", 7.95, 12.05], [116.5, -4.47, 4.78, "O 3.50", 6.08, 13.8], [156.9, null, null, null, 10.18, 9.24], [654.2, null, null, null, 5.43, 6.89]]}}, "the_hardest_collision": {"about": "The step with the greatest force on the projectile, before anything had left. Its potential energy counts from the slab at rest and the projectile far away, and is a single point in each method on r²SCAN's structures. ", "fs": 33.8, "depth_Å": -1.34, "nearest_atom": "W", "distance_Å": 1.79, "r²SCAN_force_eV_per_Å": 30.4, "the_projectile's_kinetic_energy_eV": 1.75, "potential_energy_eV": {"r²SCAN": 20.16, "r²SCAN+rVV10": 19.91, "PBEsol": 19.04, "RPBE": 21.3}, "the_methods'_spread": "2.26 eV, which is 9% of the impact's energy"}, "starting_structure": {"about": "36 atoms at and beneath the first contact, relaxed in r²SCAN. All places are in Cartesian Å, with x and y from the aim, and z from the host's top. The line of flight crosses x = y = 0 at z = 3.19.", "cell": [[8.579, -10.784, 0.0], [13.821, 4.044, 0.0], [0.0, 0.0, 24.1]], "atoms": ["O 1.43 0.12 1.19", "O -0.96 1.46 1.19", "O -1.43 -1.23 1.19", "O 0.95 -2.58 1.19", "O 1.90 2.81 1.19", "O -3.82 0.12 1.19", "O 3.81 -1.23 1.19", "O -0.48 4.16 1.19", "O -1.91 -3.93 1.19", "O -3.34 2.81 1.19", "O 4.29 1.47 1.19", "W 0.27 -1.13 0.00", "W 0.75 1.56 0.00", "W -2.11 0.22 0.00", "W 3.13 0.22 0.00", "W -1.63 2.91 0.00", "W -2.59 -2.48 0.00", "W 2.66 -2.48 0.00", "W -0.20 -3.83 0.00", "W 1.23 4.26 0.00", "W 3.61 2.91 0.00", "W -4.49 1.57 0.00", "W -4.97 -1.13 0.00", "W -0.73 0.95 -2.24", "W 1.66 -0.39 -2.24", "W -1.20 -1.74 -2.24", "W 2.13 2.30 -2.24", "W 1.18 -3.09 -2.24", "W -3.59 -0.39 -2.24", "W -0.25 3.65 -2.24", "W -3.11 2.30 -2.24", "W 4.04 -1.74 -2.24", "W 4.51 0.95 -2.24", "W 0.21 -1.04 -4.49", "W 0.69 1.65 -4.49", "W -2.17 0.30 -4.49"]}, "run_times": ["r²SCAN relaxation in VASP (156 atoms): 6,117 s on 32 vCPUs (AMD EPYC).", "single points of a free atom or molecule in VASP, in several spin states (r²SCAN) (1 atoms): 32 s on 16 vCPUs (AMD EPYC).", "a leg of a r²SCAN trajectory in VASP, 9 runs (157 atoms): 2,812 to 15,353 s each on 32 vCPUs (AMD EPYC, Intel Xeon).", "single points in VASP (r²SCAN, r²SCAN+rVV10, PBEsol, RPBE), 2 runs (156 to 157 atoms): 2,178 to 2,368 s each on 32 vCPUs (AMD EPYC, Intel Xeon).", "single points of a free atom or molecule in VASP, in several spin states (r²SCAN, r²SCAN+rVV10, PBEsol, RPBE) (1 atoms): 54 s on 16 vCPUs (AMD EPYC).", "r²SCAN single point in VASP, with Bader's charges by critic2 (156 atoms): 2,595 s on 32 vCPUs (AMD EPYC)."]}